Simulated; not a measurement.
{"formula": "HoWB4", "space_group": "Pbam", "property": "vacancy", "of": {"defect": "Ho vacancy", "charge": 0}, "method": {"name": "r²SCAN supercell, relaxed in a fixed cell", "program": "our DFT code", "known_error": "In 25 pure metals the vacancy's energy was 0.3 eV from the measured one on average and up to 1.1 eV off, and five vacancies other than O's in compounds with a gap were 0.2 to 1.1 eV too low; no alloy or metallic compound was checked, and of magnetic compounds only two oxides, whose O vacancies were 0.3 and 0.9 eV too high."}, "notes": ["It is in a supercell of 96 atoms that repeats every 9.4 Å.", "The 4f electrons of Ho are held in the core, so a vacancy's electrons or holes can't change their number here. If they do in the real crystal, the vacancy takes less energy.", "In the compound the chemical potential of Ho is at most its element's, and wherever it is lower, the vacancy costs less by as much.", "This functional tends to spread holes that may really be localised, with a distortion and a deep level, and no starting structure was made to localise a single one.", "Only the neutral defect was calculated, though in a crystal with a gap a charged one may cost less.", "The values leave out spin–orbit coupling.", "The remaining notes are on the crystal's structure and ground state.", "Ho is calculated as trivalent, with its 4f electrons held in the core, so their moment and levels are left out. Its PAW file is pslibrary's, regenerated with an added f projector that was set by agreement with VASP.", "In an intermetallic compound, boride, carbide or silicide of a transition metal, the gap in r²SCAN can be too wide as well as too narrow.", "The ground state's values with spin–orbit coupling are our DFT code's without it, plus the changes that VASP finds in r²SCAN, since our DFT code can't add it with our PAW files that hold 4f electrons in the core."], "caution": "Some of these results are doubtful; see the notes after them.", "values": {"formation_energy_with_its_atom_put_in_its_element_eV": 5.96, "the_same_with_no_atom_moved_eV": 6.07, "element_as": "hcp Ho (space group P6_3/mmc; taken without spin, though weak 5d moments would lower that metal by about 20 meV per atom in r²SCAN with 4f frozen)", "change_of_net_moment_without_4f_moments_muB": null}, "structure": {"cell": {"a": 6.009, "b": 11.61, "c": 3.608}, "sites": [["Ho", "4g", 0.1275, 0.1493, 0], ["W", "4g", 0.1303, 0.4159, 0], ["B", "4h", 0.0236, 0.6935, 0.5], ["B", "4h", 0.114, 0.5475, 0.5], ["B", "4h", 0.1335, 0.9681, 0.5], ["B", "4h", 0.213, 0.8136, 0.5]], "relaxed_in": "r²SCAN", "starting_structure": "a calculated one from the Materials Project"}, "ground_state": {"method": "r²SCAN", "program": "our DFT code", "energy_above_hull_meV_per_atom": 0, "magnetic_order_without_4f_moments": "none"}, "notes_on_the_results": {"notes": ["In the unrelaxed cell, electrons or holes crowd the bands, for which our own rough estimate has taken 0.31 eV off. Without such corrections, relaxing gains 0.25 eV.", "Relaxing moves the nearest atoms: 14 B by 0.02 Å inwards on average; 4 W by 0.04 Å inwards.", "It has no moment in this cell, where both spins share an odd number of electrons equally, though a lone vacancy would have at least one unpaired. The crystal's gap in r²SCAN is 0.27 eV, and the vacancy leaves 3.0 holes in the valence band or near it. Electrons or holes crowd the band of so small a cell, and an estimate of that, 0.21 eV, has been taken off the energy. Even so, the vacancy's energy can lie 0.5 eV from a lone one's.", "A learned potential (PET-OMat) gave DFT its first guess, and found no other low minimum by pushing the atoms around this vacancy."]}, "run_times": {"this_property": ["The learned potential PET-OMat, relaxations of a supercell with a vacancy (95 atoms, 1 defect position): 48 s on 16 vCPUs (AMD EPYC).", "Our DFT code, r²SCAN relaxation in a fixed cell, 2 runs (8 k-points): 43 s (95 atoms, 6 steps) and 43 s (96 atoms, 5 steps) on 16 vCPUs (Intel Xeon).", "Our DFT code, r²SCAN single point, 4 runs (95 atoms): from 29 s (8 k-points) to 1.9 min (36 k-points) on 16 vCPUs (Intel Xeon), summing to 4.7 min.", "Our DFT code, r²SCAN single point, 2 runs (24 atoms): 19 s (32 k-points) and 42 s (144 k-points) on 4 vCPUs (Intel Xeon).", "Together these used 1.9 vCPU-hours.", "Its runs, timed or not, include those on the perfect crystal, but not any shared ones behind its element's energy."]}}